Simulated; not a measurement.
{"formula": "MgAl7", "space_group": "Fm-3m", "property": "surface energy and work function", "of": {"face": "(1 1 1)", "terminations": ["4 Al, with MgAl3 at 2.34 Å beneath it as cut", "MgAl3, with 4 Al at 2.34 Å beneath it as cut"]}, "method": {"name": "r²SCAN on a slab", "program": "dft", "known_error": "In our r²SCAN tests, work functions were 0.2 eV too low on average and up to 0.7 (37 faces of 16 crystals), and five elements' mean surface energies within 21% of measurement; compounds' are untested."}, "notes": ["The surface stress is rough: in our test on one face of a metal, it went from 0.8 to 1.9 N/m with the mesh and the thickness.", "The cut breaks 31.7 Al–Al (2.86 Å) and 10.6 Mg–Al (2.86 Å) bonds per nm², for the two new faces together.", "The slab's two sides differ, so its energy and stress are their means, and any pair of numbers is in the order of the terminations.", "The slab is bare and stoichiometric. A learned potential (PET-OMat) chose its cut and starting positions, from which r²SCAN relaxed it, with its middle held. A reconstruction may have been missed, and no other thickness was tried."], "values": {"mean_surface_energy_J_per_m2": 0.88, "work_function_eV": [4.07, 3.83], "mean_tensile_surface_stress_averaged_over_directions_N_per_m": 1.5, "outer_atoms_move_out_from_slab_middle_A": [{"Al": 0.02}, {"Al": -0.01, "Mg": 0.3}]}, "structure": {"cell": {"a": 8.095}, "sites": [["Mg", "4a", 0, 0, 0], ["Al", "4b", 0.5, 0.5, 0.5], ["Al", "24d", 0, 0.25, 0.25]], "relaxed_in": "r²SCAN", "starting_structure": "a calculated one from the Alexandria database", "slab": {"atoms": 24, "thickness_A": 14.0, "surface_cell": {"a": 5.72, "b": 5.72, "gamma": 120.0}}}, "ground_state": {"method": "r²SCAN", "program": "dft", "energy_above_hull_meV_per_atom": 20, "magnetic_order": "none"}, "run_times": {"this_property": ["The learned potential PET-OMat, first guess at the structure, which DFT may not use (8 atoms): 14 s on 4 vCPUs (AMD EPYC).", "The learned potential PET-OMat, screening and relaxations of candidate slabs, 3 runs (at most 112 atoms): from 31 s (1 face) to 92 s (7 faces) on 16 vCPUs (AMD EPYC), summing to 2.6 min.", "r²SCAN relaxation in a fixed cell, 4 runs (cell with vacuum, 4 steps): from 12 s (24 atoms, 49 k-points) to 40 s (32 atoms, 35 k-points) on 16 vCPUs (Intel Xeon), summing to 1.7 min.", "r²SCAN single point, 4 runs (cell with vacuum): from 14 s (24 atoms, 100 k-points) to 34 s (32 atoms, 70 k-points) on 16 vCPUs (Intel Xeon), summing to 93 s.", "r²SCAN single point, 3 runs (8 atoms): from 26 s (1,400 k-points) to 49 s (1,610 k-points) on 4 vCPUs (Intel Xeon), summing to 1.8 min.", "Together these used 1.7 vCPU-hours.", "These runs were for 4 cuts of its faces together."]}}